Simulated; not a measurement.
{"material": "amorphous Zr₅₄Ta₂₇Hf₁₉ oxide", "nominal_atomic_percent": {"Hf": 6.06, "O": 68.1, "Ta": 8.61, "Zr": 17.22}, "how_its_cells_were_made": "The learned potential PET-MAD-S 1.6 cooled 6 melts of about 98 atoms (starting temperature 4100 to 4500 K) at 90 to 98 K/ps, with its pressure corrected to DFT's, to 45% of their starting temperature, and then to 300 K in a few ps. VASP, in r²SCAN+rVV10 without spin, then relaxed each glass's atoms and volume at 0 K. Springs kept the hot anions from pairing. So fast a quench leaves more disorder than a real glass has, and the composition may really crystallise or unmix.", "cell": "Number 3 of 6. One cell's values scatter about the glass's.", "atoms_in_the_cell": {"Hf": 6, "O": 71, "Ta": 10, "Zr": 17}, "structure": {"method": "A learned potential's quench, last relaxed in r²SCAN+rVV10 by our DFT code.", "cubic_cell_side_angstrom": 10.932, "positions_angstrom": {"Hf": [[0.37, 7.96, 0.08], [6.88, 1.63, 1.09], [0.52, 7.85, 3.85], [2.66, 9.34, 8.98], [4.37, 3.52, 2.13], [6.07, 0.17, 3.84]], "O": [[8.64, 4.88, 10.04], [5.69, 0.5, 10.82], [4.39, 10.08, 4.82], [9.24, 7.74, 0.44], [2.46, 4.89, 5.67], [2.13, 7.29, 5.1], [6.79, 6.34, 0.32], [0.51, 9.62, 9.71], [9.79, 10.25, 3.58], [4.41, 6.6, 6.03], [4.88, 10.2, 2.24], [10.04, 10.51, 7.2], [7.17, 8.59, 2.21], [0.3, 5.79, 3.58], [7.69, 0.34, 2.43], [0.6, 3.44, 0.23], [3.64, 2.42, 6.82], [8.35, 2.52, 0.1], [2.5, 10.93, 2.22], [9.19, 8.66, 8.59], [3.78, 7.37, 8.46], [2.37, 8.03, 10.63], [5.29, 1.31, 5.36], [2.52, 7.43, 2.69], [2.31, 0.94, 5.33], [7.9, 0.28, 9.0], [2.89, 10.82, 10.42], [10.68, 1.72, 2.38], [1.56, 9.62, 4.14], [1.34, 8.15, 7.71], [9.27, 10.42, 0.22], [2.19, 0.21, 7.79], [0.92, 2.95, 6.32], [9.38, 7.49, 3.39], [6.36, 4.19, 6.17], [10.21, 8.38, 5.67], [10.42, 1.32, 8.92], [4.24, 5.73, 10.43], [0.98, 6.07, 0.58], [10.61, 6.77, 9.37], [10.39, 3.97, 8.36], [5.96, 3.55, 0.86], [3.82, 9.48, 7.07], [6.48, 9.23, 7.43], [6.9, 2.89, 8.57], [10.54, 0.94, 5.16], [0.26, 6.01, 6.71], [0.2, 8.71, 1.93], [9.99, 3.65, 4.19], [8.68, 5.34, 5.38], [9.65, 4.76, 1.82], [6.88, 8.53, 9.92], [5.32, 1.7, 2.54], [5.34, 0.64, 7.84], [1.81, 2.6, 3.58], [6.91, 7.14, 5.6], [6.39, 6.37, 8.48], [4.12, 3.85, 4.18], [8.8, 6.31, 7.66], [2.53, 4.6, 2.03], [4.69, 5.63, 2.36], [7.79, 3.0, 2.57], [4.75, 7.79, 0.86], [4.95, 7.75, 3.72], [3.4, 2.29, 0.85], [8.78, 2.79, 6.85], [7.06, 9.62, 4.87], [7.81, 1.1, 5.07], [4.64, 9.27, 9.62], [7.42, 5.77, 2.72], [2.1, 5.17, 8.61]], "Ta": [[2.73, 3.06, 5.31], [9.75, 10.48, 9.33], [7.16, 5.8, 6.75], [6.08, 7.12, 2.09], [5.15, 7.26, 9.8], [3.86, 0.39, 6.51], [6.24, 10.22, 9.02], [10.46, 7.61, 7.42], [3.87, 0.51, 0.86], [9.26, 5.62, 3.53]], "Zr": [[6.68, 2.31, 6.7], [5.41, 8.5, 5.87], [0.54, 1.07, 7.04], [0.62, 3.8, 2.14], [8.33, 6.97, 9.72], [2.51, 6.45, 7.11], [9.05, 1.91, 3.58], [0.59, 4.87, 9.77], [3.56, 6.05, 4.22], [3.01, 6.36, 0.93], [9.0, 9.31, 1.9], [7.77, 4.5, 0.93], [8.8, 2.88, 9.09], [9.02, 10.2, 5.41], [1.03, 0.62, 3.58], [10.21, 4.18, 6.32], [3.36, 9.24, 3.2]]}}, "density": {"method": "The volume that VASP's r²SCAN+rVV10 gave after the learned potential's quench.", "known_error": "It was 4% from the measured density (root mean square) in 45 oxide glasses and dense films.", "g_per_cm3": 7.08}, "thermal_conductivity": {"method": "Calculated by the harmonic theory of Allen and Feldman, in r²SCAN+rVV10 without spin, by our plane-wave PAW DFT code. That relaxed the cell's atoms again at its volume, to 0.003 eV/Å, and found its force constants by perturbation theory, at 500 eV and Γ. They were interpolated to 4×4×4 wavevectors, with the long-ranged forces of the Born charges. A mode's diffusivity sums its couplings to the others by the heat flux, and we gave that sum's delta function a Gaussian's standard deviation of 1.1 meV, which is four spacings of the lower half of the modes. The modes have Bose–Einstein statistics, and the structure is frozen at every temperature. Anharmonicity, the long free paths of sound waves, any electrons' heat and a film's interfaces are left out.", "known_error": "It usually reads low, and it failed its check on films. For about 55 bulk oxide glasses at room temperature, it gave a median 0.8 of the measured value, and 0.65 to 1.1 for eight in ten. About a quarter of those were measured as diffusivities, which we multiplied by our own heat capacities. For 19 oxide and nitride films the median was 0.8 too, but that range was 0.5 to 1.6, and it predicted the changes between one laboratory's films no better than assuming none. In–Zn and In–Ga–Zn oxides read 0.45 to 0.75, and no oxide of Hf or Zr could be checked. Other temperatures are nearly unchecked, and the cold values can be much lower still, as Si₃N₄'s was at 100 K.", "at_300_k_w_per_m_k": 0.865, "along_x_y_and_z_at_300_k_w_per_m_k": [0.877, 0.842, 0.877], "by_temperature_w_per_m_k": {"100 K": 0.404, "150 K": 0.576, "200 K": 0.705, "250 K": 0.799, "300 K": 0.865, "400 K": 0.949, "500 K": 0.995, "600 K": 1.02}}, "dielectric_response": {"method": "Perturbation theory in r²SCAN+rVV10 by our DFT code, on a shifted 2×2×2 mesh, with the ions' part from the harmonic modes at Γ. One soft mode can dominate that part in a cell.", "known_error": "These weren't themselves checked against measurements. In 356 oxide cells both constants were a median 2% above those of a method in VASP, whose static constant erred by about 25% against measured oxides. That one was 1.6 to 1.8 times too high for five of nine films with much La or Zr, and only 0.4 to 0.6 of the four highest measured constants, those of Nb₂O₅, SrTa₂O₆, LaLuO₃ and a bismuth borate.", "electronic_dielectric_constant": 4.59, "static_dielectric_constant": 21.4, "mean_born_charges_e": {"Hf": 5.14, "O": -2.52, "Ta": 6.08, "Zr": 5.15}}, "run_times": ["r²SCAN+rVV10 relaxation, perturbation theory with a field and Allen–Feldman sums in our DFT code (104 atoms): 630 s on 16 vCPUs (AMD EPYC)."]}